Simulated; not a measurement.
{"formula": "CaGa2P2", "space_group": "P6_3/mmc", "property": "relaxed structure and formation energy", "method": {"name": "r²SCAN", "program": "dft", "known_error": "On compounds other than oxides and halides in our tests, it missed measured formation enthalpies by 0.06 eV per atom and volumes by 1.6% on average. Its competing phases and elements may have used any of our builds. Put on one zero, their energies agreed within 0.13 meV per atom in nine of ten, but about one magnetic run in fifty ended in another state."}, "notes": ["A learned potential took the relaxation's first steps, and DFT finished it. No distortion of lower symmetry was looked for, except any that an order of spins or orbitals brings, so the crystal may be unstable against one.", "The hull is built from a list of measured and predicted phases of these elements, in the same method. Most of those were relaxed by a learned potential and then loosely by DFT, which in a few left the potential's cell as it was.", "The formation energy is relative to fcc Ca, α-Ga and black P (measured enthalpies usually start from red P or else from white P, which lies higher)."], "caution": "Some of these results are doubtful; see the notes after them.", "values": {"formation_energy_eV_per_atom": -0.814, "energy_above_hull_meV_per_atom": 0, "cohesive_energy_eV_per_atom": 3.72, "band_gap_eV": 0.45, "gap_is_direct": false, "least_direct_gap_eV": 1.29, "density_g_per_cm3": 3.83, "volume_Å3_per_atom": 20.94, "magnetic_order": "none", "dimensions_of_bonding": 3, "is_polar": false, "nearest_neighbours_Å": {"Ga–P": 2.43, "Ca–P": 2.92}, "neighbours": {"Ca": "6 P at 2.92 Å [CaP₆ octahedron, angles 82 to 98°]", "Ga": "3 P at 2.43 Å and 1 Ga at 2.45 Å [GaP₃, with angles of 105°]", "P": "3 Ga at 2.43 Å and 3 Ca at 2.92 Å"}, "shortest_distances_of_other_pairs_Å": {"Ca–Ga": 3.63, "Ca–Ca": 3.84}, "lowest_mixture_of_other_formulas": [{"formula": "Ca3Ga2P4", "space_group": "C2/c", "share_of_atoms": 0.514, "formation_energy_eV_per_atom": -1.05, "structure_is_from": "the Materials Project"}, {"formula": "GaP", "space_group": "F-43m", "share_of_atoms": 0.343, "formation_energy_eV_per_atom": -0.526, "structure_is_from": "the Materials Project"}, {"formula": "CaGa4", "space_group": "I4/mmm", "share_of_atoms": 0.143, "formation_energy_eV_per_atom": -0.422, "structure_is_from": "the Materials Project"}], "energy_above_that_mixture_meV_per_atom": -34}, "measured": ["Measured: density 3.853 g/cm³ (hexagonal, single crystal, 200 K, X-ray density)."], "structure": {"cell": {"a": 3.84, "c": 16.398}, "sites": [["Ca", "2a", 0, 0, 0], ["Ga", "4f", "1/3", "2/3", 0.1754], ["P", "4f", "1/3", "2/3", 0.6155]], "relaxed_in": "r²SCAN", "before_relaxation": {"source": "a calculated one from the Materials Project", "space_group": "P6_3/mmc", "cell": {"a": 3.841, "c": 16.4}, "sites": [["Ca", "2a", 0, 0, 0], ["Ga", "4f", "1/3", "2/3", 0.1755], ["P", "4f", "1/3", "2/3", 0.6155]]}}, "notes_on_the_results": {"notes": ["With a gap as narrow as this crystal's, r²SCAN can put the wrong valley lowest, as it does in Ge.", "Through its 6 P, Ca shares edges with 6 Ca and 6 Ga, and corners with 6 Ga. Through its 3 P, Ga shares edges with 3 Ca, and corners with 3 Ca and 6 Ga (Ga–P–Ga 105°).", "Another structure of this formula, one built by analogy with a form of CaGa₂As₂, in space group R-3m, lies 3 meV per atom above the crystal, which counts as a tie, and has nearly the same volume.", "The relaxed crystal is itself among the listed phases, one from the Materials Project, and the Materials Project or the COD lists a sample in its space group.", "No moments survive from a start with parallel spins.", "The band gap is indirect, from Γ to M. The least direct gap lies at Γ.", "In r²SCAN, a gap as narrow as this crystal's is often half the real one, or less."]}, "run_times": {"relaxation_and_ground_state": ["r²SCAN single point, 2 runs (10 atoms): 7 s (72 k-points, spin-polarised) and 9 s (300 k-points) on 4 vCPUs (Intel Xeon).", "r²SCAN relaxation (10 atoms, 128 k-points, 3 steps): 17 s on 4 vCPUs (Intel Xeon).", "r²SCAN single point with band energies, 2 runs (10 atoms, 128 k-points): 6 s (bands at 8 k-points) and 22 s (bands at 78 k-points) on 4 vCPUs (AMD EPYC).", "Together these used 4.1 vCPU-minutes."]}}